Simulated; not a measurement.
{"step": "SiBr3CH3* → SiBr3* + CH3*", "face": "Mo₅Si₃(110)", "about": "Part of a network of reactions for the thermal atomic layer deposition of Mo5Si3 on itself. The slab was cut from the crystal at rev-vdW-DF2's lattice (a = 9.661, c = 4.905 Å), and is 6.8 Å thick, with its lowest 39% of atoms held and Si outermost. In rev-vdW-DF2 it had the lowest surface energy of 18 endings of 3 low-index faces that aren't polar, each in its smallest cell, at chemical potentials midway between those of the film's equilibria with its two neighbouring solids. In rev-vdW-DF2's tests of this slab with Cl, CO and an adatom, a finer k-mesh than the energies' moved an energy of adsorption by up to 0.01 eV (0.7%), a wider cell (where the site was the same) by 0.010 eV (0.5%), and more held layers by 0.11 eV (5.8%), where the percentages are of those energies' mean size.", "method": "Plane-wave PAW DFT in our DFT code. rev-vdW-DF2 made the structures and vibrations, from starts that learned potentials proposed, and r²SCAN+rVV10, optB88-vdW and RPBE are single points on those structures. optB88-vdW is close kin to rev-vdW-DF2, so their agreement shows little, and RPBE has no dispersion, so it binds large fragments too weakly. A star marks what is adsorbed. Each fragment is alone in its cell on a clean face, where a film that grows is crowded and rough. Energies are electronic, with no zero-point energy unless they say so. The slab is Mo30Si24, with its lowest 21 atoms held, in a cell of 1.01 nm² by 25 Å, with a dipole correction. Its k-mesh is 2×2 shifted for structures and 3×3 for energies, which are extrapolated from a Gaussian smearing of 0.2 eV. Each energy had a search for lower electronic states. rev-vdW-DF2's also tested for a magnet, and the other methods have spin only where it found one. Wavenumbers are with the slab held still, so by the reduced mass the stretch of a bond to one of its atoms is too low, by up to about half where that atom is much the lighter. Reactants and products are each at their lowest found, and apart, from runs that aren't among those timed here. For a metal complex that any cycle doses, a whole silane, H2, O2, O3 and N2O, that is only among the forms in which it lands from the gas. Free molecules and solids were relaxed in rev-vdW-DF2 too, in cells and meshes of their own, and each method has one cutoff for them and the slab. Atoms count as bonded within 1.22 times the sum of their covalent radii plus 0.1 Å, and hollows of different stacking aren't told apart.", "search": "The learned potential PET-MAD began 36 scans and 80 guesses with the bonds half made, and refined the lowest. Another learned potential climbed from 32 copies of the lowest tops. DFT tried 1 of the lowest paths, and a lower one may exist. Moves between sites and conformers are taken to be faster than the step. One calculator jumped between all these structures, which is the likely cause of any warning on its trajectory's energy.", "known_errors": ["Against 15 barriers of small molecules on Ru, Rh, Ir and NiAl, derived from measurements (three are those of functionals that match molecular beams, one of them RPBE), the mean absolute error was 0.41 eV (46% of the mean size) in rev-vdW-DF2, 0.50 (55%) in r²SCAN+rVV10, 0.35 (39%) in optB88-vdW and 0.16 (18%) in RPBE. On average rev-vdW-DF2 put the 7 from the gas 0.56 eV (77%) too low, the 5 splittings on the surface 0.29 eV (31%) too low and the 3 recombinations 0.28 eV (22%) too high. In rev-vdW-DF2, 29 differences between them of over 0.2 eV (0.87 on average) were 58% off, and 86% had the right sign. So rev-vdW-DF2 missed our pass mark (0.2 eV and 25%, with differences under 50% off and 85% right in sign). RPBE met it. Trends between faces are barely tested. No measured case had a halogen, a precursor or a large ligand, or was on Mo or a silicide.", "A random 162 steps were searched again on PET-MAD alone, about three times as hard and from another seed. In rev-vdW-DF2 its top was over 0.1 eV lower (about 14% of a typical barrier) in 24, and that much higher in 11. Only 10 of the lower ones were converged saddles that lead to the products, and those were at most 0.5 eV lower.", "As a test of the program alone, VASP made r²SCAN+rVV10 single points on the same structures for 1099 steps of smaller fragments without spin. Its barriers differed from our DFT code's by a mean 0.004 eV (0.6% of their mean size), and by at most 0.03."], "outcome": "The top is a saddle that was converged on DFT's forces, with a negative curvature along its mode. DFT relaxations from its two sides gave the structures before and after it. Those could stop at 0.05 eV/Å, so either may be a shelf and no true minimum. It's the highest point of a path of several stages, not all of which DFT followed.", "top_above_the_reactants_eV": {"rev-vdW-DF2": 0.86, "r²SCAN+rVV10": 1.14, "optB88-vdW": 1.05, "RPBE": 1.81, "range": "0.95 eV, 78% of their mean size (0.28 eV without RPBE)"}, "top_above_the_free_molecule_eV": {"rev-vdW-DF2": 0.38, "r²SCAN+rVV10": 0.62, "optB88-vdW": 0.43, "RPBE": 2.09, "range": "1.71 eV, 194% of their mean size (0.24 eV without RPBE)", "signs": "agree"}, "reaction_energy_eV": {"rev-vdW-DF2": -0.84, "r²SCAN+rVV10": -0.6, "optB88-vdW": -0.68, "RPBE": 0.32, "range": "1.16 eV, 190% of their mean size (0.24 eV without RPBE)", "signs": "differ, but only by RPBE's"}, "rates": {"about": "By transition-state theory, at kT/h over the highest in free energy of the top and the two sides, with no tunnelling, diffusion or count of equivalent paths. Where two fragments meet, a constant is per site, and is to be multiplied by both coverages. The adsorbate's atoms vibrate harmonically on a rigid slab, with imaginary modes and those under 50 cm⁻¹ raised to that, which understates the entropy of what is loosely bound.", "°C": [200, 300, 400], "forward": {"rev-vdW-DF2_zero_point_change_to_the_top_eV": -0.09, "rev-vdW-DF2_prefactor_over_the_top_at_300_°C_per_s": "1.4e+12", "log10_rate_constant_per_s": {"rev-vdW-DF2": [3.8, 5.3, 6.4], "r²SCAN+rVV10": [0.8, 2.9, 4.3], "optB88-vdW": [1.8, 3.7, 5.0], "RPBE": [-6.3, -3.0, -0.7], "range": [10.1, 8.3, 7.1], "range_without_RPBE": [3.0, 2.4, 2.1]}}, "backward": {"rev-vdW-DF2_zero_point_change_to_the_top_eV": -0.02, "rev-vdW-DF2_prefactor_over_the_top_at_300_°C_per_s": "1.3e+13", "log10_rate_constant_per_s": {"rev-vdW-DF2": [-4.9, -1.8, 0.5], "r²SCAN+rVV10": [-5.3, -2.0, 0.3], "optB88-vdW": [-5.1, -1.9, 0.4], "RPBE": [-2.6, 0.2, 2.1], "range": [2.7, 2.2, 1.8], "range_without_RPBE": [0.4, 0.2, 0.2]}}, "from_the_gas": {"about": "Of an ideal gas that is trapped at every collision, and then either leaves or takes this step, on 15 sites a nm².", "collisions_per_site_and_s_at_10_Pa": [4800.0, 4400.0, 4000.0], "log10_chance_per_collision": {"rev-vdW-DF2": [-8.6, -7.8, -7.1], "r²SCAN+rVV10": [-11.1, -9.9, -8.9], "optB88-vdW": [-9.2, -8.2, -7.6], "RPBE": [-26.8, -22.8, -20.0], "range": [18.2, 15.0, 12.9], "range_without_RPBE": [2.5, 2.1, 1.8]}}}, "in_rev-vdW-DF2": {"apart": {"SiBr3CH3*": "no bond to the slab", "SiBr3*": "Br to 2 Mo (×2); Si to 1 Si", "CH3*": "C to 2 Mo; H to 1 Mo"}, "along_the_path": {"before": {"eV_against_the_top_on_the_structures_mesh": -2.09, "parting_C1–Si5_Å": 1.89, "bonded": "Si to 1 Si; Br to 2 Mo (×2)"}, "top": {"eV_against_the_top_on_the_structures_mesh": 0.0, "parting_C1–Si5_Å": 2.31, "bonded": "C to 1 Si; Si to 1 Si; Br to 2 Mo (×2)"}, "after": {"eV_against_the_top_on_the_structures_mesh": -2.48, "parting_C1–Si5_Å": 5.41, "bonded": "C to 1 Si; Si to 3 Mo and 3 Si; Br to 2 Mo (×2)"}}, "at_the_top": {"bonds_to_the_slab_Å": {"C1–Si(s)": [2.26], "Si5–Si(s)": [2.67], "Br6–Mo(s)": [2.65, 2.71], "Br8–Mo(s)": [2.63, 2.7]}, "own_bonds_Å": {"C1–H2": 1.09, "C1–H3": 1.09, "C1–H4": 1.1, "C1–Si5": 2.31, "Si5–Br6": 2.72, "Si5–Br7": 2.3, "Si5–Br8": 2.66}, "bader_charge_e": -0.84, "bader_charges_e": {"C1": -0.58, "H2": 0.08, "H3": 0.07, "H4": 0.04, "Si5": 1.07, "Br6": -0.46, "Br7": -0.6, "Br8": -0.47}, "work_function_eV": {"clean": 4.92, "with_it": 4.65}, "d_band_centre_of_the_bonded_atoms_when_clean_eV": -0.32, "largest_move_of_a_slab_atom_Å": 0.17, "wavenumbers_cm-1": "518i 16 43 72 80 95 102 114 136 139 152 181 226 262 288 370 629 771 1005 1170 1347 2810 3081 3163", "structure_Å": "C1 0.00 0.00 1.96; H2 -0.55 0.89 2.25; H3 0.12 -0.80 2.69; H4 0.60 -0.11 1.04; Si5 1.84 1.39 1.75; Br6 3.77 -0.49 1.40; Br7 2.40 1.96 3.90; Br8 -0.03 3.24 1.32; Si(s) -1.28 -0.39 0.13; Si(s) 1.93 1.33 -0.92; Mo(s) 4.65 0.61 -0.91; Mo(s) 2.83 -1.35 -0.92; Mo(s) 1.05 3.98 -0.97; Mo(s) -0.79 2.01 -0.96"}}, "notes": ["SiBr3CH3* is taken as it lands from the gas, with no full bond from its Si to the slab. A form with one may be much lower, and may be the one in which it lands on another face.", "Past the top further bonds part, to give CH3* + SiBr* + 2 Br*, so the path doesn't end at the equation's products, and any backward rate follows only from detailed balance.", "In RPBE the reactant lies above the free molecule at this structure, so that method's rates here mean little."], "run_times": ["a search for a fragment's poses with the learned potential PET-MAD (62 atoms): 774 s on 16 vCPUs (Intel Xeon).", "a search for a step's saddles with the learned potential PET-MAD (62 atoms): 2,732 s on 16 vCPUs (Intel Xeon).", "rev-vdW-DF2 search for a saddle and its ends in our DFT code, with the learned potential PET-MAD choosing the steps (62 atoms): 647 s on 16 vCPUs (Intel Xeon).", "rev-vdW-DF2 relaxation of a slab in our DFT code (54 atoms): 20 s on 16 vCPUs (AMD EPYC).", "rev-vdW-DF2 single point on a slab in our DFT code, with a search for lower electronic states, 3 runs (54 to 62 atoms): 17 to 310 s each on 16 vCPUs (AMD EPYC, Intel Xeon).", "r²SCAN+rVV10 single point on a slab in our DFT code, with a search for lower electronic states, 2 runs (54 to 62 atoms): 51 to 181 s each on 16 vCPUs (AMD EPYC, Intel Xeon).", "optB88-vdW single point on a slab in our DFT code, with a search for lower electronic states, 2 runs (54 to 62 atoms): 41 to 61 s each on 16 vCPUs (Intel Xeon).", "RPBE single point on a slab in our DFT code, with a search for lower electronic states, 2 runs (54 to 62 atoms): 20 to 41 s each on 16 vCPUs (AMD EPYC, Intel Xeon).", "searches for saddles and their ends with a learned potential, and not DFT (62 atoms): 21 s on one shared H100.", "rev-vdW-DF2 force constants of an adsorbate by finite differences in our DFT code, 2 runs (62 atoms): 164 to 253 s each on 16 vCPUs (AMD EPYC, Intel Xeon)."]}